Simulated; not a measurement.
{"formula": "Tl3CdFe2F9", "space_group": "C2", "property": "altermagnetism and spin splitting", "method": {"name": "r²SCAN+U (U = 2.5 eV on Fe)", "program": "dft", "known_error": "Its classing of a given order agreed with a second analysis for all 137 antiferromagnets in our tests, and r²SCAN overstated the largest splitting by 40% in the one metal that we set against photoemission (Yang et al., arXiv:2405.12575)."}, "notes": ["The remaining notes are on the crystal's structure and ground state.", "In our tests on five chlorides and bromides, the gap in r²SCAN with a U was up to 1.5 eV too narrow. We have tested no fluoride, whose gap may be several eV too narrow.", "With spin–orbit coupling a gap in r²SCAN+U is usually too narrow, so it needn't be nearer the real one than the gap without.", "r²SCAN+U can choose the wrong magnetic order, or give one to a crystal that really has none.", "With a U, an order of the d orbitals can distort a crystal far more than it really does."], "structure": {"cell": {"a": 10.475, "b": 5.989, "c": 7.371, "beta": 90.74}, "sites": [["Tl", "2a", 0, 0, 0], ["Tl", "4c", 0.1656, 0.49, 0.3312], ["Cd", "2b", 0, 0.989, 0.5], ["Fe", "4c", 0.1674, 0.4948, 0.8418], ["F", "2a", 0, 0.5013, 0], ["F", "4c", 0.087, 0.2453, 0.6775], ["F", "4c", 0.0893, 0.7273, 0.6773], ["F", "4c", 0.1697, 0.9896, 0.3235], ["F", "4c", 0.2482, 0.2603, 0.0016]], "relaxed_in": "r²SCAN+U (U = 2.5 eV on Fe)", "starting_structure": "a calculated one from the Alexandria database"}, "values": {"is_altermagnet": true, "largest_spin_moment_within_a_sphere_μB": 3.45, "wave_type": "d", "mean_splitting_in_the_top_1_eV_of_filled_states_eV": 0.006, "mean_splitting_in_the_bottom_1_eV_of_empty_states_eV": 0.064, "largest_splitting_in_those_filled_states_eV": 0.017, "is_clearly_below_other_sorts_of_order": true, "best_other_order_less_best_altermagnet_meV_per_magnetic_atom": 1.1}, "ground_state": {"method": "r²SCAN+U", "program": "dft", "energy_above_hull_meV_per_atom": 0, "magnetic_order": "antiferromagnetic"}, "notes_on_the_results": {"notes": ["In the calculated order, spins are opposed in all of the Fe–Fe pairs at 4.16 Å and in all at 4.24 Å. The real crystal's pattern can be another.", "It is an altermagnet, of d-wave type. No translation or inversion takes one spin's atoms to the other's, but a twofold rotation does. So the two spins' bands are split, with a sign that changes across two surfaces through Γ. Of the orders that were searched, the best that isn't an altermagnet lies 1.1 meV per Fe higher. That compares the best order of each sort on the structure and k-points of the search's rougher runs, and so leaves out what each gains by relaxing. An order that alternates from cell to cell is no altermagnet. For each of the 5 distinct ways to double the cell, the one that is most like this order was also run, with no atom moved from this order's own relaxed structure. The lowest of those, which alternates across the (001) planes, lies 1.1 meV per Fe higher. The energy that is given for the best other order counts the lowest of the doubled cells too.", "The splittings leave out spin–orbit coupling, and are between each band and the same band of the other spin at its k-point. A mean splitting is over a mesh of 1,009 k-points that is skewed to keep off the planes where symmetry allows no splitting. The largest splitting found in the top 1 eV of the filled states is 0.017 eV, between −0.02 and 0.00 eV from the valence top, at a point near k = (0.5, 0.5, −0.4). Bands are paired in order of energy, which understates a splitting where they cross. Here k is in the reciprocal axes of the conventional cell.", "Its class and wave type belong to the distorted crystal, and can be others in space group P-3m1, with which the relaxation began.", "The remaining notes are on the crystal's structure and ground state.", "The crystal's relaxation began in space group P-3m1 with 15 atoms in the primitive cell, and didn't keep that symmetry."]}, "run_times": {"this_property": ["r²SCAN+U single point with band energies (15 atoms, 180 k-points, bands at 504 k-points, spin-polarised): 2.2 min on 16 vCPUs (Intel Xeon).", "r²SCAN+U single point, 6 runs (spin-polarised): from 30 s to 97 s (both of those: 30 atoms, 64 k-points) on 16 vCPUs (Intel Xeon), summing to 5.3 min.", "Together these used 2.0 vCPU-hours."]}}